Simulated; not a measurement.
{"formula": "MgMn4Cr2O12", "space_group": "C2", "property": "effective masses", "method": {"name": "r²SCAN+U+rVV10 without spin–orbit coupling or phonons, as the bare bands' conductivity masses, averaged over each edge's carriers at 300 K", "program": "The DFT code and BoltzTraP2 26.3.1"}, "notes": ["The layers lie in the ab plane.", "A carrier's mass is the harmonic mean over directions.", "The distance to the next band is the least at one k-point, among the states within 0.1 eV of the edge.", "A density-of-states mass is that of one band with both spins which would hold as many carriers.", "The moments are held in their order, which a real crystal may have lost at 300 K. Another order, even of nearly the same energy, can halve or double a heavy mass.", "These masses can depend strongly on the U, and with the same U two codes differed by a quarter in one of our tests. Real carriers in such a crystal may hop as small polarons, which are left out.", "Coordinates of k are in the reciprocal axes of the conventional cell.", "The remaining notes are on the crystal's structure and ground state.", "In our tests on oxides, the gap in r²SCAN with a U missed measured ones by 0.5 eV on average, and was about as often too wide as too narrow.", "r²SCAN+U+rVV10 can choose the wrong magnetic order, or give one to a crystal that really has none."], "caution": "Some of these results are doubtful; see the notes after them.", "values": {"electron_mass_mₑ": 3.6, "electron_masses_by_direction_mₑ": {"along b": 2.5, "at 4° from a": 3.6, "at 4° from the normal to the ab plane": 6.0}, "electron_mass_within_layers_mₑ": 3.0, "electron_density_of_states_mass_mₑ": 3.8, "effective_density_of_conduction_states_at_300_K_per_cm3": 1.9e+20, "conduction_bottom_at": "near k = (0, 0.6, 0)", "distance_to_the_next_conduction_band_of_its_spin_eV": 0.0, "distance_to_the_conduction_bottom_of_the_other_spin_eV": 0.86, "hole_mass_mₑ": 6.3, "hole_masses_by_direction_mₑ": {"along a": 4.3, "along b": 4.7, "normal to the ab plane": 32}, "hole_mass_within_layers_mₑ": 4.5, "hole_density_of_states_mass_mₑ": 10, "effective_density_of_valence_states_at_300_K_per_cm3": 8.1e+20, "valence_top_at": "near k = (0.21, 0.27, −0.08)", "distance_to_the_next_valence_band_of_its_spin_eV": 0.07, "distance_to_the_valence_top_of_the_other_spin_eV": 1.13}, "structure": {"cell": {"a": 8.642, "b": 4.972, "c": 9.574, "beta": 99.12}, "sites": [["Mg", "2a", 0, 0.0813, 0], ["Mn", "4c", 0.0427, 0.4175, 0.2643], ["Mn", "4c", 0.1248, 0.9147, 0.7358], ["Cr", "4c", 0.2106, 0.9147, 0.2669], ["O", "4c", 0.0192, 0.7597, 0.154], ["O", "4c", 0.1014, 0.5878, 0.6378], ["O", "4c", 0.1337, 0.2393, 0.8465], ["O", "4c", 0.0541, 0.0881, 0.3633], ["O", "4c", 0.2265, 0.5704, 0.3627], ["O", "4c", 0.3174, 0.7499, 0.8461]], "relaxed_in": "r²SCAN+U+rVV10 (U = 1.7 eV on Mn and 1 eV on Cr)", "starting_structure": "a calculated one from the Materials Project"}, "ground_state": {"method": "r²SCAN+U+rVV10", "program": "dft", "energy_above_hull_meV_per_atom": 90, "magnetic_order": "ferromagnetic", "kind_of_order_is_decided_in_this_method": false}, "notes_on_the_results": {"notes": ["The valence band comes within 0.02 eV of its top at a point near k = (0, 0.29, 0) too.", "The gap of these bands, 1.45 eV, is well under HSE06's, 2.75, but HSE06 can overstate the gaps of such compounds, so either may be the nearer.", "The remaining notes are on the crystal's structure and ground state.", "The crystal's relaxation moved far from the starting structure.", "The magnetic order is undecided, since the lowest states are too close to rank with confidence.", "The gap depends on the order: in r²SCAN+U+rVV10 and on the same k-points, another state, with opposed spins and no net moment, has a gap that is 0.08 eV wider."], "on_the_method": {"known_error": "We have no test on magnets or on bands as narrow as its electrons' and holes', whose masses depend strongly on the functional and the U, and whose real carriers often hop as small polarons."}}, "run_times": {"this_property": ["r²SCAN+U+rVV10 single point with band energies, 6 runs (19 atoms, 200 k-points, spin-polarised): from 27 s (bands at 2 k-points) to 1.8 min (bands at 320 k-points) on 16 vCPUs (AMD EPYC), summing to 6.8 min.", "BoltzTraP2, band interpolation and Boltzmann transport (19 atoms, 10 bands, 428 irreducible k-points): 8 s on 4 vCPUs (Intel Xeon).", "Together these used 1.8 vCPU-hours."]}}